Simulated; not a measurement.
{"formula": "FeSb2O4", "space_group": "P4_2/mbc", "property": "Bader charges", "method": {"name": "r²SCAN+U (U = 2.5 eV on Fe), with Bader's analysis of the density", "program": "our DFT code", "known_error": "In our tests on over 100 crystals, our DFT code's and VASP's mean charges of an element differed by 0.01 e in the median, and by about 0.3 e at most, in perchlorates, where our DFT code's match a calculation with all the electrons."}, "notes": ["A Bader charge is not an oxidation state: in a salt it's usually smaller, and in an alloy it also counts how the atoms share the space.", "Our own script averages the atoms' charges, and gives any maximum of the density on a bond between two like atoms of a non-metal or metalloid to those atoms.", "The values leave out spin–orbit coupling.", "The remaining notes are on the crystal's structure and ground state.", "In our tests on oxides, the gap in r²SCAN with a U missed measured ones by 0.5 eV on average, and was about as often too wide as too narrow.", "r²SCAN+U can choose the wrong magnetic order, or give one to a crystal that really has none."], "structure": {"cell": {"a": 8.694, "c": 5.916}, "sites": [["Fe", "4d", 0, 0.5, 0.25], ["Sb", "8h", 0.1661, 0.1768, 0], ["O", "8g", 0.1793, 0.6793, 0.25], ["O", "8h", 0.1398, 0.3987, 0]], "relaxed_in": "r²SCAN+U (U = 2.5 eV on Fe)", "starting_structure": "a measured one from the Crystallography Open Database"}, "values": {"mean_charges_e": {"Fe": 1.49, "Sb": 1.89, "O": -1.32}, "mean_basin_volumes_Å3": {"Fe": 9.3, "Sb": 23.2, "O": 14.0}}, "ground_state": {"method": "r²SCAN+U", "program": "our DFT code", "energy_above_hull_meV_per_atom": 0, "magnetic_order": "antiferromagnetic"}, "run_times": {"this_property": ["Our DFT code, r²SCAN+U single point with Bader charges (28 atoms, 90 k-points, spin-polarised): 56 s on 16 vCPUs (AMD EPYC)."]}}